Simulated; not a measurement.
{"formula": "WTeS", "space_group": "F-43m", "property": "electric field gradients and quadrupole couplings", "method": {"name": "r²SCAN", "program": "dft", "known_error": "In our tests on 74 crystals, none a known magnet or with a U, 83 quadrupole couplings lay typically 10% from the measured ones, but small ones can be far off, and in four salts with nearly degenerate d orbitals Fe's Mössbauer splittings were mostly 1.6 to 3 times too large."}, "notes": ["The gradients are for atoms at rest. Vzz is the tensor's principal value of largest size. A coupling is the size of eQVzz/h, for the isotope's tabulated quadrupole moment Q (Stone, IAEA, INDC(NDS)-0833, 2021).", "Spin–orbit coupling is left out, which can move the gradients at and beside W and Te. In our tests it moved some heavy elements' by next to nothing, and Bi's in Bi₂Se₃ by over half.", "We haven't compared a gradient at W with measurement, so the known error doesn't cover it.", "The gradients are those of the magnetic state, whose order, uneven filling of the orbitals or slight distortion can give a site a gradient or an asymmetry that the structure's symmetry forbids. Where it makes a site's atoms differ, the largest is given. An NQR line leaves out the hyperfine field of that order, which would split it."], "caution": "Some of these results are doubtful; see the notes after them.", "structure": {"cell": {"a": 10.289}, "sites": [["W", "16e", 0.0973, 0.0973, 0.0973], ["Te", "16e", 0.3708, 0.3708, 0.3708], ["S", "16e", 0.8714, 0.8714, 0.8714]], "relaxed_in": "r²SCAN", "starting_structure": "a calculated one from the Alexandria database"}, "values": {"sites": {"W": {"Vzz_1e21_V_per_m2": -2.28, "asymmetry": 0.0}, "Te": {"Vzz_1e21_V_per_m2": 14.5, "asymmetry": 0.0}, "S": {"Vzz_1e21_V_per_m2": -4.07, "asymmetry": 0.0, "Vzz_axis": "along ⟨111⟩", "isotope": "33S", "quadrupole_coupling_size_MHz": 6.83, "highest_NQR_line_MHz": 3.41}}}, "ground_state": {"method": "r²SCAN", "program": "dft", "energy_above_hull_meV_per_atom": 78, "magnetic_order": "ferromagnetic"}, "notes_on_the_results": {"notes": ["Among the atoms of S, Vzz lies along 4 different directions.", "By Löwdin's projections, S's p orbital along the axis of Vzz holds 1.51 electrons, and the two across it 1.41 each on average. These counts move charge from anions to cations, so they compare only between sites with like neighbours, and to about 0.03 electron. In our tests an imbalance of under 0.2 electron followed the gradient poorly.", "At W and Te, a coarser mesh of k-points may change the gradient by up to a quarter, or by 0.04 × 10²¹ V/m² where it is small.", "The remaining notes are on the crystal's structure and ground state.", "DFT often gives a metal weak moments that the real one lacks, so this one's may not be real.", "The moments vanish in a run with spin–orbit coupling, so the magnetic order that is given may exist only without it."]}, "run_times": {"this_property": ["r²SCAN single point with electric field gradients (12 atoms, 9×9×9 k-mesh, spin-polarised): 30 s on 16 vCPUs (AMD EPYC).", "r²SCAN single point with electric field gradients (12 atoms, 7×7×7 k-mesh, spin-polarised): 56 s on 4 vCPUs (AMD EPYC).", "r²SCAN single point (12 atoms, 7×7×7 k-mesh, spin-polarised): 77 s on 4 vCPUs (AMD EPYC).", "Together these used 17 vCPU-minutes."]}}